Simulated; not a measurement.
{"formula": "NaPO3NH3", "space_group": "P6_3", "property": "Seebeck coefficient against doping and temperature", "of": {"carriers": "electrons"}, "method": {"name": "Boltzmann equation at a constant relaxation time, on HSE06's bands with spin–orbit coupling, as our own script fitted them to its levels and r²SCAN's", "program": "The DFT code and BoltzTraP2 26.3.1", "known_error": "In our only tests with gaps over 1 eV in r²SCAN, on three oxides and TiCoSb, whose gaps reach 2.2 eV, it fell short of all 14 measured coefficients, typically by a third."}, "notes": ["BoltzTraP2 interpolated the bands from 51 k-points that symmetry leaves distinct, and misses further points near the edges by about 1 meV.", "Each mass is that of one parabolic band with as many electrons and the same conductivity or Seebeck coefficient.", "The values without an axis are for grains of all orientations side by side.", "While one sign of carrier conducts, the coefficient depends on how the relaxation time changes with energy, and not on its length. The second set of values has scattering in proportion to the density of states, which in doped crystals missed measurements by more, nearly always falling short, and sometimes had the wrong sign.", "The highest power factor is sought among the dopings of 10¹⁷ to 10²¹ per cm³ that give the coefficient the carriers' own sign, and leave the Fermi level within 0.5 eV of the gap.", "Doping only moves the Fermi level in the static crystal's bands, which is crude at 10²¹ per cm³. Phonon drag and polarons are left out, and whether the crystal can be so doped or so heated isn't calculated.", "The remaining notes are on the crystal's structure and ground state.", "The gap in r²SCAN is typically 20 to 30% too narrow, by our tests."], "caution": "Some of these results are doubtful; see the notes after them.", "values": {"net_doping_per_cm3": [1e+18, 1e+19, 1e+20, 1e+21], "seebeck_coefficient_microvolt_per_K": {"300 K": [-405, -214, -69, null], "600 K": [-495, -300, -125, null], "900 K": [-548, -352, -167, null]}, "seebeck_coefficient_with_scattering_by_density_of_states_microvolt_per_K": {"300 K": [-357, -172, -46, null], "600 K": [-448, -254, -90, null], "900 K": [-500, -304, -126, null]}, "seebeck_coefficient_by_axis_microvolt_per_K": {"a": {"300 K": [-406, -215, -69, null], "600 K": [-495, -300, -125, null], "900 K": [-548, -351, -167, null]}, "c": {"300 K": [-405, -214, -70, null], "600 K": [-496, -300, -125, null], "900 K": [-549, -352, -167, null]}}, "conductivity_over_relaxation_time_1e18_per_ohm_m_s": {"300 K": [0.055, 0.55, 5.4, null], "600 K": [0.054, 0.54, 5.3, null], "900 K": [0.053, 0.53, 5.2, null]}, "conductivity_over_relaxation_time_by_axis_1e18_per_ohm_m_s": {"a": {"300 K": [0.053, 0.53, 5.1, null], "600 K": [0.052, 0.52, 5.0, null], "900 K": [0.051, 0.5, 4.9, null]}, "c": {"300 K": [0.06, 0.6, 5.9, null], "600 K": [0.059, 0.59, 5.8, null], "900 K": [0.058, 0.58, 5.7, null]}}, "fermi_level_above_the_conduction_band_bottom_eV": {"300 K": [-0.06, 0.01, 0.15, null], "600 K": [-0.17, -0.04, 0.13, null], "900 K": [-0.3, -0.12, 0.11, null]}, "conductivity_mass_in_electron_masses": {"300 K": [0.51, 0.51, 0.53, null], "600 K": [0.52, 0.52, 0.53, null], "900 K": [0.53, 0.53, 0.54, null]}, "seebeck_mass_in_electron_masses": {"300 K": [0.5, 0.51, 0.51, null], "600 K": [0.51, 0.51, 0.51, null], "900 K": [0.51, 0.51, 0.51, null]}, "highest_power_factor_over_relaxation_time_1e10_W_per_m_K2_s": {"300 K": 3.0, "600 K": 8.3, "900 K": 15}, "doping_at_that_power_factor_per_cm3": {"300 K": 3e+19, "600 K": 9e+19, "900 K": 2e+20}, "seebeck_coefficient_at_that_power_factor_microvolt_per_K": {"300 K": -129, "600 K": -132, "900 K": -135}, "gap_of_these_bands_eV": 7.06}, "structure": {"cell": {"a": 5.743, "c": 5.995}, "sites": [["Na", "2a", 0, 0, 0], ["P", "2b", "1/3", "2/3", 0.1901], ["O", "6c", 0.1495, 0.3739, 0.2485], ["N", "2b", "1/3", "2/3", 0.8923], ["H", "6c", 0.1549, 0.6473, 0.8314]], "relaxed_in": "r²SCAN", "starting_structure": "a calculated one from the Materials Project"}, "ground_state": {"method": "r²SCAN", "program": "dft", "energy_above_hull_meV_per_atom": 0, "magnetic_order": "none"}, "notes_on_the_results": {"notes": ["The bands are r²SCAN's, corrected by a fit to HSE06's own levels at 51 k-points. Near the edges the fit misses a point that is left out of it by about 1 meV, on average.", "The bands have a gap of 7.06 eV, against a gap of 5.90 eV in r²SCAN with spin–orbit coupling.", "Within 0.3 eV of their bottom, the conduction bands have minima at Γ (one valley).", "A null Seebeck coefficient at one doping is where the Fermi level would lie over 0.5 eV beyond the gap, which wasn't calculated."]}, "run_times": {"this_property": ["r²SCAN+SOC single point with band energies, 3 runs (18 atoms, 4×4×4 k-mesh): from 8 s (bands at 6 k-points) to 15 s (bands at 39 k-points) on 16 vCPUs (AMD EPYC), summing to 36 s.", "Gaussian-process model of a hybrid's correction to the bands, 3 runs: 1 to 2 s each on 4 vCPUs (AMD EPYC), summing to 4 s.", "HSE06+SOC single point with band energies, 2 runs (18 atoms, 3×3×3 k-mesh, light settings): 2.8 min (bands at 20 k-points) and 2.9 min (bands at 25 k-points) on 16 vCPUs (AMD EPYC).", "BoltzTraP2, band interpolation and Boltzmann transport (18 atoms, 14 bands, 51 irreducible k-points): 7 s on 4 vCPUs (AMD EPYC).", "BoltzTraP2, band interpolation and search for valleys (18 atoms, 14 bands, 51 irreducible k-points): 3 s on 4 vCPUs (AMD EPYC).", "Together these used 1.7 vCPU-hours."]}}